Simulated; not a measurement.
{"formula": "KIn3Cr2O8(OH)6", "space_group": "R-3m", "property": "dielectric response", "method": {"name": "r²SCAN perturbation theory, at 0 K", "program": "dft", "known_error": "In our tests against measurements, in r²SCAN, electronic permittivities under 5, in transition metals' compounds, were typically 10% off (4 crystals), and static ones under 20 were 4% off (85, mostly measured at room temperature), but no tested crystal was molecular or hydrogen-bonded."}, "notes": ["Harmonic stretches of bonds to H lie several per cent above the real ones.", "Any group that turns in the real crystal, and would add to the static permittivity, is held here in one orientation.", "The indices and the reflectance, at normal incidence, hold well below the gap and above the vibrations, and the polarisability is by Clausius and Mossotti's relation. A single permittivity is a mean over directions, and the single index and the reflectance follow from the mean electronic permittivity. The principal indices are listed lowest first, and the birefringence is their spread.", "Tensors have x along a and y in the plane of a and b, and a Born tensor is that of the atom at its site's listed position, with a row for each direction of the field. An element's sites are numbered in the structure's order.", "The listed frequencies are harmonic, at Γ and transverse, with each degenerate set given once. Stability away from Γ wasn't calculated.", "The remaining notes are on the crystal's structure and ground state.", "In a chromate or an alkali metal's vanadate, the gap in r²SCAN can be too wide, as four were by 15 to 23% in our tests."], "structure": {"cell": {"a": 7.824, "c": 17.673}, "sites": [["K", "3a", 0, 0, 0], ["In", "9d", 0.5, 0, 0.5], ["Cr", "6c", 0, 0, 0.3169], ["O", "6c", 0, 0, 0.4087], ["O", "18h", 0.1139, 0.8861, 0.7157], ["O", "18h", 0.127, 0.873, 0.1327], ["H", "18h", 0.1385, 0.8615, 0.5519]], "relaxed_in": "r²SCAN", "starting_structure": "a calculated one from the Materials Cloud three-dimensional crystals database, as copied in the data set Massive Atomic Diversity"}, "values": {"static_permittivity": 7.46, "electronic_permittivity": 3.13, "ionic_permittivity": 4.32, "refractive_index": 1.77, "principal_refractive_indices": [1.763, 1.763, 1.786], "birefringence": 0.023, "reflectance_below_the_gap": 0.077, "electronic_polarisability_Å3_per_formula_unit": 31.0, "static_permittivity_tensor": [[7.67, 0, 0], [0, 7.67, 0], [0, 0, 7.04]], "electronic_permittivity_tensor": [[3.11, 0, 0], [0, 3.11, 0], [0, 0, 3.19]], "born_charges_e": [{"site": "K", "mean": 1.33, "tensor": [[1.38, 0, 0], [0, 1.38, 0], [0, 0, 1.24]]}, {"site": "In", "mean": 3.46, "tensor": [[3.34, 0, 0], [0, 3.75, 1.12], [0, 0.14, 3.3]]}, {"site": "Cr", "mean": 3.06, "tensor": [[2.99, 0, 0], [0, 2.99, 0], [0, 0, 3.2]]}, {"site": "O1", "mean": -1.47, "tensor": [[-0.68, 0, 0], [0, -0.68, 0], [0, 0, -3.06]]}, {"site": "O2", "mean": -1.43, "tensor": [[-2.0, 0.81, -1.02], [0.81, -1.07, 0.59], [-0.79, 0.45, -1.23]]}, {"site": "O3", "mean": -1.55, "tensor": [[-1.53, -0.3, 0.2], [-0.3, -1.88, -0.12], [0.28, -0.16, -1.24]]}, {"site": "H", "mean": 0.5, "tensor": [[0.55, -0.14, -0.14], [-0.14, 0.39, 0.08], [-0.42, 0.24, 0.56]]}], "infrared_active_frequencies_cm-1": [67, 98, 111, 136, 148, 189, 190, 222, 223, 251, 357, 386, 392, 414, 424, 521, 524, 612, 898, 915, 942, 1040, 3591, 3605], "permittivity_that_each_adds": [0.51, 0.85, 0.22, 0.17, 0.06, 0.39, 0.42, 0.15, 0.34, 0.06, 0.0, 0.18, 0.05, 0.03, 0.02, 0.24, 0.21, 0.01, 0.24, 0.02, 0.11, 0.02, 0.01, 0.01], "other_optical_frequencies_cm-1": [70, 97, 103, 134, 164, 194, 194, 236, 313, 368, 369, 399, 407, 433, 528, 540, 555, 688, 905, 915, 958, 979, 1026, 1052, 3590, 3608], "highest_polar_longitudinal_frequency_cm-1": 3623}, "ground_state": {"method": "r²SCAN", "program": "dft", "energy_above_hull_meV_per_atom": 0, "magnetic_order": "none"}, "notes_on_the_results": {"notes": ["Of the 4.32 that the ions add to the mean permittivity, 0.85 comes from the vibration at 98 cm⁻¹ (kinetic energy 35% In, 32% O and 28% K), 0.51 from that at 67 cm⁻¹ (49% K, 33% In and 13% O) and 0.42 from that at 190 cm⁻¹ (58% O, 27% In and 13% K). The polar vibrations' mean frequency, weighted by what each adds and taken over inverse squares, is 127 cm⁻¹.", "The lowest optical vibration's kinetic energy is 49% K, 33% In and 13% O, and the highest one's 94% H.", "The structure's symmetry forbids piezoelectricity."]}, "run_times": {"this_property": ["r²SCAN DFPT Γ-point phonons, permittivity and Born charges with their ground state (26 atoms, 4×4×4 k-mesh, further k-points of its own for the field's response): 46 s on 16 vCPUs (AMD EPYC)."]}}